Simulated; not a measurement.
{"formula": "LuPd2In", "space_group": "Fm-3m", "property": "optical response and colour of a metal", "method": {"name": "r²SCAN", "program": "dft", "known_error": "In our tests on 21 metals, its reflectance near 633 nm missed the measured one by 4 percentage points in the median, but by 19 to 28 in copper, TiN and AuAl₂, and in an earlier test by 38 in VN."}, "notes": ["The spectrum is that of independent particles, without local fields or spin–orbit coupling. The free electrons' damping isn't calculated, but taken as 0.1 eV. The transitions between bands are smeared by 0.1 eV, and their lifetimes, which would smooth peaks and dips, are left out.", "A reflectance is a flat surface's at normal incidence, and the colour is that of its mirror reflection in daylight. They and ε are means over polarisations. The film is free-standing and has that mean ε, and the sunlight is AM1.5G. The sphere is far smaller than the wavelength, and a value for a range is a mean over photon energy. The dip is the lowest clear local minimum from 390 to 750 nm, and its place is only rough.", "The lowest plasmon is taken as the first energy at which ε₁ rises through zero with an ε₂ under 2, or under 5 if that zero is sharp. The strongest peak of energy loss can lie far higher. Over 8 eV ε₁ often grazes zero, so the plasmon can be many eV wide, and another zero could have counted. Its energy hasn't been tested against measurement."], "caution": "The crystal's structure or ground state is in some doubt; see the notes after the results.", "values": {"unscreened_plasma_energy_of_free_electrons_eV": 6.31, "lowest_plasmon_eV": 12.22, "interband_onset_eV": null, "reflectance_percent": {"450 nm": 26, "550 nm": 58, "633 nm": 74, "650 nm": 76}, "permittivity_at_633_nm": {"ε1": -9.3, "ε2": 5.7}, "dip_in_reflectance": {"wavelength_nm": 430, "reflectance_percent": 23}, "interband_ε2": {"0.5 eV": 51, "0.75 eV": 23, "1 eV": 23, "1.25 eV": 27, "1.5 eV": 14, "2 eV": 5.1, "3 eV": 4.8, "5 eV": 7.9}, "plasmonic_quality_−ε1/ε2_at_633_nm": 1.6, "colour_CIELAB": {"L*": 81, "a*": 2, "b*": 34, "C*": 34}, "sunlight_absorbed_by_an_opaque_piece_percent": 32, "daylight_through_a_10_nm_film_percent": 56, "absorption_of_a_small_sphere_in_water_um2_per_um3": {"400 to 700 nm": 35, "700 to 1350 nm": 3.7}, "mean_interband_ε2_from_800_to_2500_nm": 25}, "structure": {"cell": {"a": 6.663}, "sites": [["Lu", "4a", 0, 0, 0], ["Pd", "8c", 0.25, 0.25, 0.25], ["In", "4b", 0.5, 0.5, 0.5]], "relaxed_in": "r²SCAN", "starting_structure": "a calculated one from the Materials Project"}, "ground_state": {"method": "r²SCAN", "program": "dft", "energy_above_hull_meV_per_atom": 0, "magnetic_order": "none"}, "notes_on_the_results": {"notes": ["The mean ε₁ first rises through zero at 2.71 eV, but with an ε₂ of 4.1 that is too damped to count as a plasmon. With such a loss a zero counts only if its width is under a fifth of its energy, and this one's width is 0.78 eV. The lowest zero that is sharp, or has little loss, is the plasmon at 12.22 eV.", "Up to 8 eV, the mean ε₂ of the transitions between bands has a local peak of 10 at 3.8 eV. It is already over 1 at 0.3 eV, the lowest energy that is looked at, so no onset is given. A clear window, in which it stays under 1 just above the plasmon, is looked for only where the plasmon lies under 5 eV.", "Between 0.5 and 5 eV, a small sphere of it in water absorbs with its most prominent peak at 2.45 eV, where its cross-section for each volume is 55 μm² per μm³ and ε is −2.6 + 4.6i. The sphere's plasmon needs ε₁ near −3.5 and a small ε₂.", "The remaining notes are on the crystal's structure and ground state.", "Learned potentials relaxed some other structures of this formula and put them higher, and DFT didn't calculate them, so one may still be lower."]}, "run_times": {"this_property": ["r²SCAN single point with independent-particle optics (4 atoms, 9×9×9 k-mesh, 38 empty bands): 64 s on 4 vCPUs (AMD EPYC)."]}}